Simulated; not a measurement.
{"formula": "Cu2CdSiTe4", "space_group": "I-42m", "property": "surface energy and band edges", "of": {"face": "(1 0 1)", "termination": "half a plane of Cd, with Te at 0.73 Å beneath it as cut"}, "method": {"name": "r²SCAN+rVV10 on a slab, with HSE06 for the band edges that are marked so", "program": "dft", "known_error": "In our tests on ten faces, ionisation energies were on average 0.4 eV off in HSE06 and 0.8 in r²SCAN, and up to 1.1 and 1.7 too low (MgO), and seven faces' affinities 0.3 and 0.4 eV off on average, and up to 0.9 and 1.2; the surface energy is untested."}, "notes": ["The cut leaves half of one plane on each side, and a face that ends in a whole plane can have very different values.", "The cut breaks 4.9 Cd–Te (2.83 Å) and 4.9 Cu–Te (2.56 Å) bonds per nm², for the two new faces together.", "The slab is bare and stoichiometric. A learned potential (PET-OMat) chose its cut and starting positions, from which r²SCAN+rVV10 relaxed it, with its middle held. A reconstruction may have been missed.", "The remaining notes are on the crystal's structure and ground state.", "r²SCAN+rVV10 puts Cu's and Ag's filled d levels too high, so such a compound's gap is typically 0.6 to 1.1 eV too narrow, and can close.", "With spin–orbit coupling a gap in r²SCAN+rVV10 is usually too narrow, so it needn't be nearer the real one than the gap without."], "caution": "Some of these results are doubtful; see the notes after them.", "structure": {"cell": {"a": 6.117, "c": 11.784}, "sites": [["Cu", "4d", 0, 0.5, 0.25], ["Cd", "2a", 0, 0, 0], ["Si", "2b", 0, 0, 0.5], ["Te", "8i", 0.2299, 0.2299, 0.3651]], "relaxed_in": "r²SCAN+rVV10", "starting_structure": "a calculated one from the Materials Project", "slab": {"atoms": 64, "thickness_A": 21.7, "surface_cell": {"a": 6.12, "b": 13.28, "gamma": 90.0}}}, "values": {"surface_energy_J_per_m2": 0.58, "ionisation_energy_eV": 4.78, "electron_affinity_eV": 4.03, "ionisation_energy_hse06_eV": 5.17, "electron_affinity_hse06_eV": 3.88, "gap_at_face_eV": 0.75, "tensile_surface_stress_averaged_over_directions_N_per_m": -0.2, "outer_atoms_move_out_from_slab_middle_A": {"Cd": -1.63}}, "ground_state": {"method": "r²SCAN+rVV10", "program": "dft", "energy_above_hull_meV_per_atom": 6, "magnetic_order": "none"}, "notes_on_the_results": {"notes": ["Relaxing forms new Cu–Cd bonds of 2.73 Å.", "It moves Cd atoms by up to 1.7 Å, so the values are of a face that has rearranged, and may no longer end as it was cut.", "The values leave out spin–orbit coupling, which takes the crystal's gap from 0.75 to 0.58 eV, and can move both band edges.", "Another cut of this face gives 0.55 J/m², as the mean of its two sides."]}, "run_times": {"this_property": ["The learned potential PET-OMat, first guess at the structure, which DFT may not use (8 atoms): 10 s on 4 vCPUs (AMD EPYC).", "The learned potential PET-OMat, screening and relaxations of candidate slabs, 3 runs (at most 128 atoms): from 43 s (1 face) to 3.1 min (12 faces) on 16 vCPUs (Intel Xeon), summing to 5.0 min.", "r²SCAN+rVV10 relaxation in a fixed cell, 11 runs (cell with vacuum): from 88 s (24 atoms, 25 k-points, 3 steps) to 30 min (64 atoms, 8 k-points, 4 steps) on 16 vCPUs (AMD EPYC), summing to 2.1 h.", "r²SCAN+rVV10 single point, 19 runs: from 29 s (24 atoms, 9 k-points, cell with vacuum) to 14 min (64 atoms, 12 k-points, cell with vacuum) on 16 vCPUs, summing to 81 min.", "r²SCAN+rVV10 single point, 5 runs: from 17 s (8 atoms, 128 k-points) to 67 s (24 atoms, 9 k-points, cell with vacuum) on 4 vCPUs (AMD EPYC), summing to 3.5 min.", "r²SCAN+rVV10 single point (64 atoms, 40 k-points, cell with vacuum): 9.9 min on 32 vCPUs (AMD EPYC).", "r²SCAN+rVV10 single point with band energies, 4 runs (cell with vacuum): from 3.5 min (40 atoms, 16 k-points, bands at 20 k-points) to 31 min (64 atoms, 12 k-points, bands at 17 k-points) on 16 vCPUs (AMD EPYC), summing to 53 min.", "r²SCAN+rVV10 single point with band energies, 2 runs (8 atoms, bands at 1 k-point): 11 s (75 k-points) and 12 s (5×5×5 k-mesh) on 4 vCPUs (AMD EPYC).", "HSE06 single point with band energies (8 atoms, 75 k-points, bands at 3 k-points): 56 s on 16 vCPUs (AMD EPYC).", "HSE06 single point, 3 runs (24 atoms, 9 k-points, cell with vacuum): 4.6 to 13 min each on 16 vCPUs (AMD EPYC), summing to 23 min.", "HSE06 single point, 2 runs (48 atoms, 6 k-points, cell with vacuum): 33 min to 3.1 h each on 32 vCPUs (AMD EPYC).", "Together these used 199 vCPU-hours.", "These runs were for 5 cuts of its faces together."]}}